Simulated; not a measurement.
{"material": "amorphous Ge₃₁S₃₆Te₃₃", "nominal_atomic_percent": {"Ge": 31.0, "S": 36.0, "Te": 33.0}, "how_its_cells_were_made": "A learned potential (a NEP) cooled 6 melts of about 100 atoms (starting temperature 1200 K) at 0.7 K/ps, under 0.3 GPa, and another, PET-MAD, annealed them. VASP, in r²SCAN+rVV10 without spin, then relaxed each glass's atoms and volume at 0 K. The melts were cooled under a load, which was chosen to bring six trial glasses near their measured densities. So fast a quench leaves more disorder than a real glass has, and the composition may really crystallise or unmix.", "cell": "Number 6 of 6. One cell's values scatter about the glass's.", "atoms_in_the_cell": {"Ge": 31, "S": 36, "Te": 33}, "structure": {"method": "A learned potential's quench, last relaxed in r²SCAN+rVV10 by our DFT code.", "cubic_cell_side_angstrom": 14.572, "positions_angstrom": {"Ge": [[14.14, 13.86, 10.75], [6.0, 2.99, 4.62], [0.58, 9.43, 3.63], [13.12, 13.35, 14.01], [13.7, 13.34, 7.41], [2.09, 11.91, 13.91], [11.83, 6.98, 8.55], [9.46, 13.48, 14.3], [0.6, 7.12, 6.79], [9.23, 6.59, 12.67], [5.39, 2.79, 1.14], [8.18, 8.45, 1.67], [2.44, 4.5, 1.75], [1.0, 4.16, 4.82], [10.5, 4.2, 7.03], [9.27, 1.68, 5.68], [12.49, 10.8, 9.75], [8.17, 10.42, 4.09], [3.33, 11.13, 3.48], [11.91, 4.56, 10.91], [6.86, 11.02, 9.02], [3.44, 2.12, 6.78], [4.18, 5.0, 13.4], [2.31, 13.41, 6.17], [2.82, 13.34, 12.01], [2.66, 7.91, 12.09], [0.82, 4.79, 13.22], [13.15, 7.84, 2.16], [10.8, 6.45, 1.14], [5.47, 13.79, 0.2], [8.67, 12.73, 6.1]], "S": [[4.01, 1.93, 4.63], [10.24, 14.24, 5.53], [0.94, 12.02, 7.29], [3.64, 6.07, 0.7], [11.75, 8.36, 0.47], [6.41, 0.84, 1.43], [12.41, 5.74, 2.46], [2.62, 3.71, 12.48], [0.42, 4.45, 0.82], [10.27, 5.12, 14.0], [9.5, 10.16, 2.29], [7.33, 12.47, 4.32], [14.06, 5.74, 5.45], [4.07, 12.36, 5.32], [12.95, 9.16, 3.94], [14.46, 11.51, 14.11], [9.32, 2.45, 7.79], [13.91, 0.46, 8.88], [6.0, 3.75, 13.75], [2.69, 5.26, 3.81], [4.56, 6.66, 11.96], [11.33, 12.4, 0.43], [14.5, 2.95, 3.44], [6.34, 4.07, 2.69], [1.02, 11.57, 3.4], [3.17, 0.18, 7.82], [11.88, 12.24, 8.07], [1.25, 0.33, 11.79], [0.73, 8.13, 1.77], [9.0, 6.55, 2.43], [0.68, 6.93, 12.59], [1.58, 3.39, 6.88], [14.46, 11.68, 10.56], [12.34, 14.12, 12.02], [3.21, 2.44, 1.34], [7.25, 1.16, 4.95]], "Te": [[11.6, 7.23, 11.27], [7.95, 8.64, 13.62], [14.21, 0.85, 0.55], [9.82, 1.46, 0.3], [8.93, 13.41, 11.73], [6.17, 4.94, 6.35], [9.68, 3.17, 11.18], [3.38, 9.65, 13.95], [13.36, 8.85, 7.62], [7.52, 13.42, 8.32], [2.2, 8.73, 9.69], [6.27, 8.77, 3.4], [13.21, 14.35, 5.09], [7.35, 12.05, 0.66], [9.51, 6.57, 7.45], [1.25, 0.43, 4.46], [3.33, 11.81, 9.97], [5.41, 9.88, 7.18], [7.88, 5.2, 10.95], [12.85, 4.47, 8.41], [6.14, 7.61, 8.59], [5.56, 10.93, 11.27], [11.91, 1.39, 2.0], [1.9, 6.07, 8.76], [10.27, 11.03, 11.34], [13.41, 3.22, 12.52], [8.46, 9.0, 9.73], [10.66, 3.51, 4.53], [3.18, 13.19, 1.42], [2.24, 8.64, 5.49], [4.82, 0.31, 12.52], [9.83, 10.43, 6.07], [5.38, 3.11, 8.23]]}}, "density": {"method": "The volume that VASP's r²SCAN+rVV10 gave after the learned potential's quench.", "known_error": "It was about 4% under the measured density in 32 chalcogenide glasses and films.", "g_per_cm3": 4.09}, "thermal_conductivity": {"method": "Calculated by the harmonic theory of Allen and Feldman, in r²SCAN+rVV10 without spin, by our plane-wave PAW DFT code. That relaxed the cell's atoms again at its volume, to 0.003 eV/Å, and found its force constants by perturbation theory, at 300 eV and Γ. They were interpolated to 4×4×4 wavevectors. The long-ranged forces of the Born charges are left out in this cell, where the filled and empty levels at that k-point, which may be a defect's, lie within 0.5 eV, and the levels there are smeared by 0.05 eV. A mode's diffusivity sums its couplings to the others by the heat flux, and we gave that sum's delta function a Gaussian's standard deviation of 0.46 meV, which is four spacings of the lower half of the modes. The modes have Bose–Einstein statistics, and the structure is frozen at every temperature. Anharmonicity, the long free paths of sound waves, any electrons' heat and a film's interfaces are left out.", "known_error": "It usually reads low, and it failed its check on changes. For about 35 chalcogenide glasses and films at room temperature, it gave a median of about 0.75 of the measured value, and 0.6 to 1.15 for eight in ten. Most bulk selenides read about 0.7, as did Ge₂Sb₂Te₅, the best-measured film, while one laboratory's films and two Te-rich glasses mostly read high. It followed the changes among bulk Ge–Ga–Se glasses, but among like tellurides it did worse than assuming none. Other temperatures are unchecked, and many such glasses soften or crystallise below 600 K.", "at_300_k_w_per_m_k": 0.14, "along_x_y_and_z_at_300_k_w_per_m_k": [0.134, 0.135, 0.152], "by_temperature_w_per_m_k": {"100 K": 0.126, "150 K": 0.134, "200 K": 0.137, "250 K": 0.139, "300 K": 0.14, "400 K": 0.142, "500 K": 0.142, "600 K": 0.142}}, "run_times": ["r²SCAN+rVV10 relaxation, perturbation theory and Allen–Feldman sums in our DFT code (100 atoms): 794 s on 16 vCPUs (AMD EPYC)."]}